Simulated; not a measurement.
{"formula": "Ba2Sc2Ge2O", "space_group": "I4/mmm", "property": "relaxed structure and formation energy", "method": {"name": "r²SCAN+rVV10", "program": "dft", "known_error": "On compounds with a large volume per atom in our tests, it missed measured formation enthalpies by 0.06 eV per atom and volumes by 1.7% on average. Its competing phases and elements may have used one too. Put on one zero, their energies agreed within 0.13 meV per atom in nine of ten, but about one magnetic run in fifty ended in another state."}, "notes": ["A learned potential took the relaxation's first steps, and DFT finished it. No distortion of lower symmetry was looked for, except any that an order of spins or orbitals brings, so the crystal may be unstable against one.", "The hull is built from a list of measured and predicted phases of these elements, in the same method. Most of those were relaxed by a learned potential and then loosely by DFT, which in a few left the potential's cell as it was.", "In our tests the cohesive energies of 22 transition metals missed by 0.4 eV per atom on average, and a compound carries its elements' errors in proportion.", "Our list of phases has no other structure of this formula, so none was compared."], "caution": "Some of these results are doubtful; see the notes after them.", "values": {"formation_energy_eV_per_atom": -1.583, "energy_above_hull_meV_per_atom": 0, "cohesive_energy_eV_per_atom": 4.99, "band_gap_eV": 0.0, "states_at_fermi_level_per_eV_per_atom": 0.011, "unenhanced_sommerfeld_coefficient_mJ_per_K2_per_mol_of_atoms": 0.03, "density_g_per_cm3": 5.1, "volume_Å3_per_atom": 24.44, "magnetic_order": "none", "dimensions_of_bonding": 3, "is_polar": false, "nearest_neighbours_Å": {"Sc–O": 2.22, "Sc–Ge": 2.91, "Ba–O": 2.95}, "neighbours": {"Ba": "1 O at 2.95 Å, 5 Ge (4 at 3.31 and 1 at 3.85 Å) and 4 Sc at 3.69 Å", "Sc": "2 O at 2.22 Å (180° apart), 4 Ge at 2.91 Å and 4 Sc at 3.14 Å", "Ge": "4 Sc at 2.91 Å, 5 Ba (4 at 3.31 and 1 at 3.85 Å) and 1 Ge at 3.77 Å", "O": "4 Sc at 2.22 Å and 2 Ba at 2.95 Å [OSc₄Ba₂ octahedron]"}, "lowest_mixture_of_other_formulas": [{"formula": "Sc5Ge3O", "space_group": "P6_3/mcm", "share_of_atoms": 0.396, "formation_energy_eV_per_atom": -1.531, "structure_is_by_analogy": true}, {"formula": "Ba2Ge", "space_group": "Pnma", "share_of_atoms": 0.33, "formation_energy_eV_per_atom": -0.662, "structure_is_from": "the Materials Project"}, {"formula": "Sc2O3", "space_group": "Ia-3", "share_of_atoms": 0.165, "formation_energy_eV_per_atom": -3.914, "structure_is_from": "the Materials Project"}, {"formula": "Ba3Ge2", "space_group": "P4_32_12", "share_of_atoms": 0.11, "formation_energy_eV_per_atom": -0.698, "structure_is_by_analogy": true}], "energy_above_that_mixture_meV_per_atom": -37}, "structure": {"cell": {"a": 4.438, "c": 17.373}, "sites": [["Ba", "4e", 0, 0, 0.1698], ["Sc", "4c", 0, 0.5, 0], ["Ge", "4e", 0, 0, 0.3914], ["O", "2a", 0, 0, 0]], "relaxed_in": "r²SCAN+rVV10", "before_relaxation": {"source": "a calculated one from the Alexandria database", "space_group": "I4/mmm", "cell": {"a": 4.473, "c": 17.798}, "sites": [["Ba", "4e", 0, 0, 0.1674], ["Sc", "4c", 0, 0.5, 0], ["Ge", "4e", 0, 0, 0.393], ["O", "2a", 0, 0, 0]]}}, "notes_on_the_results": {"notes": ["The states at the Fermi level are averaged over about 0.1 eV. The mesh of k-points doesn't resolve so few, so they and the Sommerfeld coefficient are only rough.", "The strongest bonds, judged by their lengths, form a three-dimensional network, which would be layers without the Ba–Ge bonds of 3.85 Å or more.", "The formation energy is relative to bcc Ba, hcp Sc (ferromagnetic in r²SCAN+rVV10, unlike the real metal; the moments lower it by about 40 meV per atom), diamond Ge and O₂ molecules.", "The relaxed crystal is itself among the listed phases, one from Alexandria.", "No moments survive from a start with parallel spins.", "Any gap is under 0.05 eV, as the valence and conduction bands touch or nearly do.", "Its bands, in r²SCAN+rVV10, touch or overlap only slightly, and that functional can close a real gap."]}, "run_times": {"relaxation_and_ground_state": ["The learned potential PET-MAD, first guess at the structure, which DFT may not use (7 atoms): 11 s on 4 vCPUs (AMD EPYC).", "r²SCAN+rVV10 single point, 4 runs (7 atoms): from 7 s (512 k-points) to 13 s (243 k-points, spin-polarised, light settings) on 4 vCPUs (AMD EPYC), summing to 41 s.", "r²SCAN+rVV10 relaxation (7 atoms, 243 k-points, 6 steps): 9 s on 16 vCPUs (AMD EPYC).", "r²SCAN+rVV10 single point with band energies, 2 runs (7 atoms, 243 k-points): 10 s (bands at 127 k-points) and 15 s (bands at 387 k-points) on 16 vCPUs (AMD EPYC).", "r²SCAN+rVV10 single point with band energies, 2 runs (7 atoms, 243 k-points): 9 s (bands at 5 k-points) and 11 s (bands at 10 k-points) on 4 vCPUs (AMD EPYC).", "Together these used 14 vCPU-minutes."]}}